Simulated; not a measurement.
{"formula": "Ag7Te3S", "space_group": "Cm", "property": "plasma frequency and Fermi velocity", "method": {"name": "r²SCAN", "program": "The DFT code and BoltzTraP2 26.3.1", "known_error": "In our tests on 28 metals, its plasma frequencies missed the measured ones by 13% in the median and were mostly too high, most of all in the magnets Fe and FeSn, at 1.7 and 2.6 times the measured."}, "notes": ["BoltzTraP2 interpolated the bands from 227 irreducible k-points. The sums over the Fermi surface are at 300 K, without spin–orbit coupling. The plasma frequency is Drude's, unscreened. All electrons are taken to have one mean free path λ, which isn't calculated. Correlations that make electrons heavier are left out."], "structure": {"cell": {"a": 9.805, "b": 9.021, "c": 7.504, "beta": 126.49}, "sites": [["Ag", "2a", 0, 0, 0], ["Ag", "2a", 0.2869, 0, 0.5891], ["Ag", "2a", 0.6353, 0, 0.138], ["Ag", "4b", 0.207, 0.2317, 0.016], ["Ag", "4b", 0.4255, 0.2792, 0.5367], ["Te", "2a", 0.6284, 0, 0.7557], ["Te", "4b", 0.0754, 0.2445, 0.2841], ["S", "2a", 0.1229, 0, 0.766]], "relaxed_in": "r²SCAN", "starting_structure": "a calculated one from the Alexandria database"}, "values": {"plasma_frequency_eV": 2.34, "rms_fermi_velocity_1e5_m_per_s": 3.7, "resistivity_times_mean_free_path_1e-16_ohm_m2": 36.0, "lowest_plasma_frequency_eV": 1.43, "highest_plasma_frequency_eV": 2.88, "resistivity_times_mean_free_path_along_best_axis_1e-16_ohm_m2": 23.9, "resistivity_times_mean_free_path_along_worst_axis_1e-16_ohm_m2": 86.5}, "ground_state": {"method": "r²SCAN", "program": "dft", "energy_above_hull_meV_per_atom": 49, "magnetic_order": "none"}, "notes_on_the_results": {"notes": ["The plasma frequency is 2.88 eV along b, 2.47 at 2° from c and 1.43 at 2° from the normal to the bc plane, with a root mean square of 2.34. On their own k-mesh, these sums have 0.37 states per eV and atom at the Fermi level.", "The resistivity times λ is 23.9 × 10⁻¹⁶ Ω m² along b, 33.3 at 4° from c and 86.5 at 4° from the normal to the bc plane, with a harmonic mean of 36.0."]}, "run_times": {"this_property": ["r²SCAN single point with band energies, 3 runs (11 atoms, 180 k-points): from 19 s (bands at 88 k-points) to 52 s (bands at 320 k-points) on 16 vCPUs (AMD EPYC), summing to 1.7 min.", "BoltzTraP2, band interpolation and Boltzmann transport, 2 runs (11 atoms): 3 s (3 bands, 88 irreducible k-points) and 3 s (4 bands, 227 irreducible k-points) on 4 vCPUs (AMD EPYC).", "Together these used 27 vCPU-minutes."]}}